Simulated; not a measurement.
{"material": "amorphous SiO₂/largely crystalline HfO₂ with an oxide layer of 75% Lu and 25% Gd", "family": "dipole layers between amorphous silica and largely crystalline hafnia", "design": {"dopant": "Lu", "codopant": "Gd", "share": 25}, "added_cations_1e14_per_cm2": {"Gd": 1.81, "Lu": 5.44}, "method": "Learned potentials made this structure. NEP89 quenched the two films, and PET-MAD relaxed them, and then, with every mass set to 25 u, melted the middle of the stack at 5000 K, held it at 3200 K for 4.5 ps, cooled it to 1400 K in 9 ps and then to 100 K, and relaxed it. r²SCAN in VASP at 420 eV (PAW, Γ point, dipole correction) then relaxed it for up to 12 steps, towards 0.12 eV/Å. Atoms tagged 0 stayed where the potentials put them, and those tagged 2 moved as one body. A threshold shift is the vacuum step of a blank, which is the same stack with a layer of HfO₂, less this stack's. The learned potential is poor for open 4f shells, so it melted Y in place of Gd, and only the DFT relaxation tells the two apart. There Gd is trivalent, with its 4f electrons held in the core, so their levels are left out of the gap. Our DFT code has no PAW file of Eu, Gd or Yb with 4f in the core, so VASP calculated these cells. The undoped ones are our DFT code's.", "check_against_measurements": {"summary": "This method missed its check against measured shifts twice. At first, against the stack with no layer, only three of La, Al, Y, Mg and Sc had the right sign, where four were asked. The blank was brought in after that, and Ti, Ta, Sr and three lanthanides were tried, the last with Y standing in for them in the melt. Differences between layers were then 0.32 V off (root mean square), where 0.25 was allowed and predicting no change gives 0.44. Against the blank, ten of the 11 shifts were too negative, and two of the three measured as positive weren't reproduced. The most negative shift was about twice the largest reported for it, and for the four new elements with negative measured shifts, differences were no better than predicting none. So the check supports a large change's direction, and not its size. Most measured doses are unknown, and two values are inferred from abstracts. The other elements, and the gap, thickness and energy, are unchecked.", "properties": {"threshold shift": {"bar": "missed, with differences between layers 0.32 V off, where 0.25 was allowed and predicting no change gives 0.44, and two of three measured positive shifts not reproduced", "least_change_taken_as_resolved": "0.75 V"}}}, "limits": "There is no silicon channel, gate metal or fixed charge, and the layer was put at the interface by hand. The potentials have no explicit long-range electrostatics. PET-MAD's energies favour large dipoles more than r²SCAN's do, so it probably exaggerates differences between layers. The slab's free faces can set its gap. The melt's height is fixed by an assumed volume for each oxide, which the added thickness mostly repeats.", "zero_of_the_shifts": "The blank only adds HfO₂ to HfO₂, which should shift nothing, yet its vacuum step lies 0.26 ± 0.05 V from that of the stack with no layer, for an unknown cause. So the zero of these shifts is unsure by about that much, and those from the blank were mostly more negative than the measured ones.", "cells": 128, "threshold_shift_V": {"mean": -0.373, "standard_error": 0.072}, "added_thickness_angstrom": {"mean": 2.473, "standard_error": 0.022}, "slab_gap_r2SCAN_plus_HSE06_opening_eV": {"mean": 5.052, "standard_error": 0.067}, "energy_per_cation_from_crystalline_oxide_eV": {"mean": 0.12, "standard_error": 0.028}, "single_cells_shifts_V": [0.7, -0.66, 0.06, -2.22, -0.54, 0.24, -0.61, -2.76, -0.5, -0.13, 1.42, -1.21, -1.99, -0.38, -0.4, -0.88, -1.33, -1.01, 0.9, -0.77, -0.26, -1.85, -0.88, -0.49, -0.37, 0.4, -0.36, -0.04, -0.28, 0.39, -0.62, -0.61, -0.52, 0.19, -0.51, -1.67, -0.76, -0.0, -0.77, -1.1, -0.95, 0.14, -0.99, -0.43, -1.04, 0.29, -0.07, 1.34, 0.26, -0.94, -0.64, -1.63, -1.02, -1.01, -0.89, -0.52, -0.36, 0.18, -0.68, -0.17, 0.08, -0.82, 0.19, 0.88, 0.32, -0.55, 0.89, -1.66, -0.73, 0.53, -1.37, -0.71, -0.2, -1.34, 0.23, -2.63, -0.23, -0.44, -0.32, 0.9, -1.48, -0.6, 0.79, -1.24, 0.29, -0.73, -1.12, 0.38, -0.49, 1.04, 0.23, 0.4, -1.68, 0.84, 1.17, -0.12, -1.91, 1.1, -0.18, -1.56, -0.05, -1.02, 0.19, -1.14, -0.42, -0.14, -0.07, -0.34, -0.31, -0.45, 1.07, -0.44, -0.3, -0.15, 1.01, -0.0, -0.93, -0.74, -1.72, 0.93, -0.17, 0.44, 0.17, -0.01, -0.24, 0.12, 0.55, -0.42], "report": "Means over 128 cells, each ± its standard error. Learned potentials melted, quenched and relaxed them, and r²SCAN relaxed their middles further.\nThreshold shift from the blank: −0.37 ± 0.07 V. Single cells scatter by 0.82 V, with quartiles of −0.88, −0.37 and +0.19 V.\nThat is a dipole of −0.14 ± 0.03 D for each added cation, counted positive where the hafnia's side is positive.\nFrom the stack with no layer, the shift would be −0.11 ± 0.08 V. The check against measurements didn't settle which zero is better.\nFormal ionic charges on the same atoms, with no electronic screening, would give −0.44 ± 0.31 V from the blank.\nMeasured with Gd alone, in other stacks: about −0.35 V from a cap of unknown dose, though +0.11 V without the gate's silicon overlayer (Caraveo-Frescas et al., Applied Physics Letters, 2012).\nNo measured shift was compared for Lu.\nGd: effective coordination number 5.2, with Gd–O bonds of 2.29 Å. Of its oxygens, 46% also bind Si and 55% Hf. Its depths have a standard deviation of 2.0 Å.\nLu: effective coordination number 5.1, with Lu–O bonds of 2.18 Å. Of its oxygens, 49% also bind Si and 56% Hf. Its depths have a standard deviation of 2.0 Å.\nAgainst the stack with no layer, Si–O–Si bridges change by −3.7 ± 0.2 a cell, and oxygens on just one Si by +7.4 ± 0.4. Against the blank, whose HfO₂ itself opens about two bridges, they change by −1.6 ± 0.2 and +3.3 ± 0.4.\nThickness added to the stack with no layer: +2.47 ± 0.02 Å. The melt was held 2.60 Å taller, by an assumed 35.8 Å³ for each added cation with its oxygen, so this thickness mostly repeats an input.\nGap of the whole slab: 5.05 ± 0.07 eV, against 5.09 in the blank. It is r²SCAN's mean of 3.95 eV, plus the 1.11 eV that HSE06 adds in 4 of the cells.\nIn r²SCAN the highest filled state lies 93% on O, with 30% in the two unmelted outer layers. In r²SCAN the lowest empty state lies 63% on Hf, 21% on O, 7% on Lu, with 59% in the two unmelted outer layers. A state's shares are of its weight inside VASP's PAW spheres, and another division would give other shares.\nEnergy to take in a cation from Gd₂O₃ (space group 206, relaxed in r²SCAN in VASP) and Lu₂O₃ (space group 206, relaxed in r²SCAN in VASP): +0.12 ± 0.03 eV. It includes what the fast quench leaves in the glass.\nThe learned potential is poor for open 4f shells, so it melted Y in place of Gd, and only the DFT relaxation tells the two apart. The undoped ones are our DFT code's.\nr²SCAN's root mean square force on the melted atoms was 0.28 eV/Å before it relaxed them. The largest force left in a cell has a median of 0.30 eV/Å, and is at most 2.36.", "run_times": ["melt and quench of 2 cells with the learned potential PET-MAD, 64 runs (164 atoms): 4,223 to 5,994 s each on 4 vCPUs (AMD EPYC).", "r²SCAN relaxation in VASP, 128 runs (164 atoms): 2,207 to 19,687 s each on 16 vCPUs (AMD EPYC, Intel Xeon).", "HSE06 single point in VASP, 4 runs (164 atoms): 1,446 to 2,193 s each on 16 vCPUs (AMD EPYC)."]}